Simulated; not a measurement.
{"property": "binding energies and charge levels of a defect pair", "host": "wurtzite GaN", "formula": "GaN", "space_group": "P6_3mc", "defect": "Al on a site of Ga next to B on a site of Ga", "symbol": "Al_Ga–B_Ga", "method": "The defects' values and the gaps are calculated by DFT, and not measured. The main ones are the hybrid HSE06's, with r²SCAN's beside them where those were obtained. The program is the DFT code, a plane-wave PAW code, at 420 eV, with one mean-value k-point in each supercell. In every functional the cell is held at r²SCAN's lattice, and the host's sites and the distances between them are r²SCAN's. At each charge r²SCAN relaxed many starts in the small cell (sites, bonds made or broken, spins and random moves), and the best of those in the main cell. HSE06 then relaxed the best few at the charges that might be stable, with further starts where a carrier might settle on one atom. Charged cells have Kumagai and Oba's correction (Phys. Rev. B 89, 195205), by our own code, with the static permittivity. Band edges are the perfect crystal's in the same functional, a hybrid's from a coarse mesh plus r²SCAN's change to a fine one, and they aren't shifted to the measured gap. As a check of the size, r²SCAN's lowest structures were relaxed again in the large cell. There is no spin–orbit coupling, dispersion term or vibrational energy. Each run's spin is collinear and fixed. Open shells with no net spin were tried only on dangling bonds in a covalent crystal, or where some moments had turned over by themselves. Holes on separate anions were mostly tried only with parallel spins, so their net spin is undecided.", "known_error": "Against 60 measured levels of pairs, most of them in Si and none a deep one in an oxide, this method's HSE06 missed by 0.09 eV on average and by at most 0.42, so close levels or spins may be in the wrong order, and 14 of the 60 came out metastable or at or beyond a band's edge. Against 18 measured binding energies HSE06 missed by 0.21 eV on average and by at most 0.74, nearly always binding too strongly. Other functionals' values weren't checked against measurements. Levels in wide-gap oxides and nitrides are probably less sure, since they move with the share of exact exchange. The large cell moved about 95% of r²SCAN's levels and bindings by 0.09 eV or less, though it tends to move a layered host's further. Searching 61 defects again, with three times the random moves, found a lower state in HSE06 for 5 of them, by 0.2 to 0.5 eV, and at 7 of 183 stable charges.", "definitions": "The two parts are nearest neighbours of their kinds of site, and an interstitial lies beside its partner or on an atom beside it. A binding energy is the separate parts' energy less the pair's, so it's positive where they attract. At a fixed charge the parts share it in the cheapest way that their counted states allow, which may leave a hole (h⁺) or an electron (e⁻) to the crystal. At a given Fermi level each has its own stable charge, and electrons come and go at that level. A neutral defect is the lowest of its neutral state and its charged ones with their carriers given to the crystal, at the band's edge or self-trapped. Each charge has the lowest sites, shape and spin that were found for it, so a level may join states on unlike sites. Levels are thermodynamic. Stable charges, structures and unlabelled values are HSE06's. A level at or just beyond an edge is of a localised state, and may lie inside the real gap, above all where HSE06's is too narrow. Another functional's values are for the same charges, from its own valence band, and may lie outside its own gap. They're left out where no such state was obtained in it, or its lowest isn't counted. A state isn't counted if a carrier has over 30% of its weight spread on the far half of the atoms, so shallow, hydrogen-like levels are missing, and such a donor or acceptor shows as charged across the gap. Nor is one in which the host breaks down at an extreme charge, by joining its anions with more holes than the parts bring or by further atoms leaving their sites, though most that have a milder charge's shape do count, as do most pairs with v_O at +2. Such states weren't searched in full. A state's energy is its cell's less the perfect cell's, with its electrons exchanged at the valence band's top and no reservoir for its atoms. Its nearest atoms are in Å from its middle. An atom's moment is the spin in its share of the cell, which can be a neighbour's dangling bond's. A small v is a vacancy.", "notes_with_values_in_HSE06_unless_they_name_another_method": [], "band_gap_eV": {"HSE06": 3.2, "r2SCAN": 2.35}, "binding_energies": {"at_fixed_charge": [{"reaction": "Al_Ga(0) + B_Ga(+1) → Al_Ga–B_Ga(+1)", "binding_eV": {"HSE06": 0.02, "r2SCAN": 0.01, "r2SCAN_in_the_large_cell": 0.01}}, {"reaction": "Al_Ga(0) + B_Ga(0) → Al_Ga–B_Ga(0)", "binding_eV": {"HSE06": -0.05, "r2SCAN": -0.06, "r2SCAN_in_the_large_cell": -0.05}}], "by_fermi_level_in_HSE06": [{"fermi_level": "the valence band's top", "reaction": "Al_Ga(0) + B_Ga(+1) → Al_Ga–B_Ga(+1)", "binding_eV": {"HSE06": 0.02}}, {"fermi_level": "mid-gap", "reaction": "Al_Ga(0) + B_Ga(0) → Al_Ga–B_Ga(0)", "binding_eV": {"HSE06": -0.05}}, {"fermi_level": "the conduction band's bottom", "reaction": "Al_Ga(0) + B_Ga(0) → Al_Ga–B_Ga(0)", "binding_eV": {"HSE06": -0.05}}], "between_neutral_defects_in_HSE06": {"binding_eV": {"HSE06": -0.05}, "with_their_carriers_in_the_crystal": []}, "further_apart_in_r2SCAN": {"charge": 0, "about": "Some pairings beyond nearest neighbours, on the nearest pair's kinds of site, each relaxed once at its spin, with no search. A negative energy means that it's bound more strongly.", "pairings": [{"sites_apart_Å": 4.5, "energy_above_the_nearest_pair_eV": {"r2SCAN": -0.06}}, {"sites_apart_Å": 4.5, "energy_above_the_nearest_pair_eV": {"r2SCAN": -0.05}}]}}, "stable_charges_in_HSE06": [1, 0], "charge_transition_levels": [{"transition": "(+1/0)", "above_valence_band_eV": {"HSE06": 0.12, "r2SCAN": -0.35, "r2SCAN_in_the_large_cell": -0.38}, "below_conduction_band_in_HSE06_eV": 3.08}], "parts_alone": {"Al_Ga": {"stable_charges_in_HSE06": [0], "charge_transition_levels": []}, "B_Ga": {"stable_charges_in_HSE06": [1, 0], "charge_transition_levels": [{"transition": "(+1/0)", "above_valence_band_eV": {"HSE06": 0.04, "r2SCAN": -0.42, "r2SCAN_in_the_large_cell": -0.44}, "below_conduction_band_in_HSE06_eV": 3.15}]}}, "states": [{"method": "HSE06", "charge": 1, "stable_for_fermi_levels_eV": [0.0, 0.12], "net_spin_μB": 1, "structure": "One B lies 0.51 Å from a 4-fold site of Ga, with 3 N at 1.53 Å. One Al lies on a 4-fold site of Ga, with 4 N at 1.88 to 1.89 Å. Those two atoms are 3.67 Å apart. Its largest moments, in μB, are 0.81 on N.", "energy_eV": {"HSE06": 6871.659}, "of_which_Kumagai_Oba_correction_eV": 0.038, "nearest_atoms": ["B 0.82 -0.47 -1.57", "Al -0.82 0.47 1.57", "N 2.14 0.29 -1.67", "N -0.50 0.29 -1.67", "N 0.82 -2.00 -1.67", "N -2.31 -0.45 0.90", "N -0.77 2.23 0.90", "N 0.78 -0.45 1.20", "N -0.78 0.45 3.46"], "next_state_found": {"method": "HSE06", "higher_by_eV": {"HSE06": 0.05}, "net_spin_μB": 1, "structure": "One Al lies on a 4-fold site of Ga, with 4 N at 1.88 to 1.98 Å. One B lies 0.53 Å from a 4-fold site of Ga, with 3 N at 1.53 Å. Those two atoms are 2.77 Å apart. Its largest moments, in μB, are 0.82 on N."}}, {"method": "HSE06", "charge": 0, "stable_for_fermi_levels_eV": [0.12, 3.2], "net_spin_μB": 0, "structure": "One B lies on a 4-fold site of Ga, with 4 N at 1.66 to 1.69 Å. One Al lies on a 4-fold site of Ga, with 4 N at 1.89 to 1.94 Å. Those two atoms are 3.08 Å apart.", "energy_eV": {"HSE06": 6871.776}, "of_which_Kumagai_Oba_correction_eV": 0, "nearest_atoms": ["B 0.78 -0.45 -1.25", "Al -0.78 0.45 1.25", "N -0.57 0.33 -1.81", "N 2.14 0.33 -1.80", "N 0.78 -2.02 -1.80", "N 0.75 -0.43 0.43", "N -2.35 -0.44 0.71", "N -0.80 2.26 0.71", "N -0.79 0.45 3.18"]}], "search": {"charges_tried": [-2, -1, 0, 1, 2], "r2SCAN_relaxations_in_the_small_cell": 344, "r2SCAN_relaxations_in_the_main_cell": 18, "HSE06_relaxations": 7}, "host_crystal": {"lattice": "relaxed in r²SCAN", "primitive_cell_Å": ["3.1830 0.0000 0.0000", "-1.5915 2.7566 0.0000", "0.0000 0.0000 5.1833"], "atoms_Å": ["Ga 0.0000 1.8377 0.0001", "Ga 1.5915 0.9189 2.5917", "N 0.0000 1.8377 1.9530", "N 1.5915 0.9189 4.5447"], "static_permittivity_in_r2SCAN_xx_yy_zz": [9.6, 9.6, 10.6], "supercells": {"small": {"atoms": 72, "nearest_image_Å": 9.9}, "main": {"atoms": 156, "nearest_image_Å": 12.6, "matrix": [[3, -1, 1], [-2, -3, 2], [1, -2, -2]], "k_point": [0.23, 0.27, 0.25]}, "large": {"atoms": 312, "nearest_image_Å": 16.4}}}, "run_times": ["search of many r²SCAN relaxations, four at a time, in the small cell, 7 runs (72 atoms): 613 to 1,263 s each on 16 vCPUs (AMD EPYC).", "r²SCAN relaxation, in the main cell, 23 runs: 49 to 188 s each on 8 vCPUs (AMD EPYC).", "HSE06 band edges, in the primitive cell (4 atoms): 11 s on 32 vCPUs (AMD EPYC).", "r²SCAN band edges, in the primitive cell, 2 runs (4 atoms): 6 to 9 s each on 32 vCPUs (AMD EPYC).", "HSE06 relaxation, in the main cell, 8 runs: 6 to 22 s each on one H100.", "r²SCAN relaxation, in the large cell: 58 s on 32 vCPUs (AMD EPYC).", "r²SCAN relaxation, in the large cell, 2 runs: 6 to 9 s each on one H100."]}